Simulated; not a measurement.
{"formula": "AgPd3F9", "space_group": "C2/c", "property": "relaxed structure and formation energy", "method": {"name": "r²SCAN", "program": "dft", "known_error": "On oxides and halides in our tests, it missed measured formation enthalpies by 0.07 eV per atom and volumes by 1% on average. Its competing phases and elements may have used any of our builds. Put on one zero, their energies agreed within 0.13 meV per atom in nine of ten, but about one magnetic run in fifty ended in another state."}, "notes": ["A learned potential took the relaxation's first steps, and DFT finished it. No distortion of lower symmetry was looked for, except any that an order of spins or orbitals brings, so the crystal may be unstable against one.", "The hull is built from a list of measured and predicted phases of these elements, in the same method. Most of those were relaxed by a learned potential and then loosely by DFT, which in a few left the potential's cell as it was.", "In our tests the cohesive energies of 22 transition metals missed by 0.4 eV per atom on average, and a compound carries its elements' errors in proportion.", "The states at the Fermi level are averaged over about 0.1 eV.", "A label such as Pd1 counts that element's sites, in the structure's order.", "The formation energy is relative to fcc Ag, fcc Pd (ferromagnetic in r²SCAN, unlike the real metal; the moments lower that metal by about 10 meV per Pd atom) and F₂ molecules.", "Our list of phases has no other structure of this formula, so none was compared.", "Without a U, r²SCAN can turn an insulating oxide or halide with moments into a metal.", "r²SCAN can give a metal moments that are too large, or that the real one lacks, and can choose the wrong order."], "caution": "Some of these results are doubtful; see the notes after them.", "structure": {"cell": {"a": 17.467, "b": 7.689, "c": 6.13, "beta": 102.49}, "sites": [["Ag", "4c", 0.25, 0.25, 0], ["Pd", "4e", 0, 0.4869, 0.25], ["Pd", "8f", 0.1018, 0.1459, 0.5708], ["F", "4a", 0, 0, 0], ["F", "8f", 0.0773, 0.3294, 0.8167], ["F", "8f", 0.0775, 0.2993, 0.298], ["F", "8f", 0.1476, 0.0149, 0.8473], ["F", "8f", 0.2008, 0.2711, 0.6471]], "relaxed_in": "r²SCAN", "before_relaxation": {"source": "a calculated one from the Alexandria database", "space_group": "C2/c", "cell": {"a": 18.055, "b": 7.87, "c": 6.152, "beta": 101.94}, "sites": [["Ag", "4c", 0.25, 0.25, 0], ["Pd", "4e", 0, 0.4957, 0.25], ["Pd", "8f", 0.1006, 0.1454, 0.5699], ["F", "4a", 0, 0, 0], ["F", "8f", 0.0756, 0.3183, 0.8041], ["F", "8f", 0.077, 0.3122, 0.3023], ["F", "8f", 0.1413, 0.0053, 0.8496], ["F", "8f", 0.2013, 0.2647, 0.6514]]}}, "values": {"formation_energy_eV_per_atom": -1.339, "energy_above_hull_meV_per_atom": 103, "cohesive_energy_eV_per_atom": 3.11, "band_gap_eV": 0.0, "states_at_fermi_level_per_eV_per_atom": 0.16, "unenhanced_sommerfeld_coefficient_mJ_per_K2_per_mol_of_atoms": 0.38, "density_g_per_cm3": 4.94, "volume_Å3_per_atom": 15.46, "magnetic_order": "ferrimagnetic", "kind_of_order_is_decided_in_this_method": false, "net_moment_μB_per_formula_unit": 0.36, "dimensions_of_bonding": 3, "is_polar": false, "nearest_neighbours_Å": {"Pd–F": 1.94, "Ag–F": 2.15}, "neighbours": {"Ag": "4 F (2 at 2.15 and 2 at 2.57 Å, the nearest two 180° apart) [AgF₄, flat, with angles of 66, 114 and 180°; 2 more F at 3.05 Å]", "Pd1": "4 F (2 at 1.94 and 2 at 1.96 Å) and 2 Pd at 3.07 Å [PdF₄ square, angles 85 to 94°]", "Pd2": "6 F at 1.95 to 2.17 Å [PdF₆ octahedron, uneven bonds, angles 79 to 102°]", "F1": "2 Pd at 2.07 Å (180° apart)", "F2": "2 Pd at 1.94 and 2.17 Å (124° apart)", "F3": "2 Pd at 1.96 and 2.01 Å (125° apart)", "F4": "2 Pd at 1.99 and 2.13 Å (135° apart) and 1 Ag at 2.57 Å", "F5": "1 Pd at 1.95 Å and 1 Ag at 2.15 Å (Pd–F–Ag 110°)"}, "shortest_distances_of_other_pairs_Å": {"Ag–Pd": 3.36}, "lowest_mixture_of_other_formulas": [{"formula": "PdF2", "space_group": "Pa-3", "share_of_atoms": 0.346, "formation_energy_eV_per_atom": -1.412, "structure_is_from": "the Materials Project"}, {"formula": "Ag2PdF6", "space_group": "P4_2/mnm", "share_of_atoms": 0.346, "formation_energy_eV_per_atom": -1.435, "structure_is_from": "OQMD"}, {"formula": "PdF3", "space_group": "R-3", "share_of_atoms": 0.308, "formation_energy_eV_per_atom": -1.483, "structure_is_from": "our own calculations"}], "energy_above_that_mixture_meV_per_atom": 103}, "notes_on_the_results": {"notes": ["Through its 4 F, Ag shares edges with 2 Pd, and corners with 2 Pd. Through its 4 F, Pd1 shares corners with 4 Pd (Pd–F–Pd 124 to 125°). Through its 6 F, Pd2 shares an edge with 1 Ag, and corners with 1 Ag and 5 Pd (Pd–F–Pd 124 to 180°).", "The PdF₂ in the mixture lies 2 meV per atom below its usual form, which is in space group P4_2/mnm (COD 2310524).", "The magnetic order is undecided, since the lowest states are too close to rank with confidence.", "A distortion to a lower symmetry strains the crystal by up to 0.9% and shifts atoms by up to 0.05 Å, which is averaged out in the structure that is given. Before that averaging, half of Pd2 has 6 F at 1.94 to 2.18 Å and half has 6 F at 1.96 to 2.16 Å."]}, "run_times": {"relaxation_and_ground_state": ["The learned potential PET-MAD, first guess at the structure, which DFT may not use (26 atoms): 16 s on 4 vCPUs (AMD EPYC).", "r²SCAN single point, 31 runs (spin-polarised): from 8 s (26 atoms, 48 k-points, light settings) to 5.9 min (52 atoms, 192 k-points) on 16 vCPUs (AMD EPYC), summing to 35 min.", "r²SCAN single point (26 atoms, 48 k-points, light settings): 18 s on 4 vCPUs (AMD EPYC).", "r²SCAN relaxation, 6 runs (spin-polarised): from 44 s (26 atoms, 96 k-points, 6 steps) to 5.1 min (52 atoms, 50 k-points, 11 steps) on 16 vCPUs (AMD EPYC), summing to 17 min.", "r²SCAN single point (52 atoms, 30 k-points, spin-polarised, light settings): 20 min on 16 vCPUs (AMD EPYC).", "r²SCAN single point with band energies, 3 runs (26 atoms, 240 k-points, spin-polarised): from 87 s (bands at 30 k-points) to 2.2 min (bands at 343 k-points) on 16 vCPUs (AMD EPYC), summing to 5.6 min.", "Together these used 21 vCPU-hours."]}}